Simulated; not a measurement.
{"formula": "La2NI3", "space_group": "C2/m", "property": "electric field gradients and quadrupole couplings", "method": {"name": "r²SCAN+rVV10", "program": "dft", "known_error": "In our tests on 74 crystals, 83 quadrupole couplings of various elements lay typically 10% from the measured ones, and within 25% four times in five, though small ones can be far off."}, "notes": ["The gradients are for atoms at rest. Vzz is the tensor's principal value of largest size. A coupling is the size of eQVzz/h, for the isotope's tabulated quadrupole moment Q (Stone, IAEA, INDC(NDS)-0833, 2021). A site's number counts its element's sites in the structure's order.", "Spin–orbit coupling is left out, which can move the gradients at and beside I. In our tests it moved some heavy elements' by next to nothing, and Bi's in Bi₂Se₃ by over half.", "The remaining notes are on the crystal's structure and ground state.", "The gap of a halide in r²SCAN+rVV10 is typically 25 to 35% too narrow, by our tests.", "With spin–orbit coupling a gap in r²SCAN+rVV10 is usually too narrow, so it needn't be nearer the real one than the gap without."], "caution": "The crystal's structure or ground state is in some doubt; see the notes after the results.", "values": {"sites": {"La1": {"Vzz_1e21_V_per_m2": 17.4, "asymmetry": 0.52, "isotope": "139La", "quadrupole_coupling_size_MHz": 86.6, "highest_NQR_line_MHz": 18.0}, "La2": {"Vzz_1e21_V_per_m2": -10.3, "asymmetry": 0.77, "isotope": "139La", "quadrupole_coupling_size_MHz": 51.3, "highest_NQR_line_MHz": 10.3}, "N": {"Vzz_1e21_V_per_m2": 1.93, "asymmetry": 0.23, "isotope": "14N", "quadrupole_coupling_size_MHz": 0.954, "highest_NQR_line_MHz": 0.772}, "I1": {"Vzz_1e21_V_per_m2": 8.05, "asymmetry": 0.6, "Vzz_axis": "at 49° to its shortest bond (to La)", "isotope": "127I", "quadrupole_coupling_size_MHz": 134, "highest_NQR_line_MHz": 37.9}, "I2": {"Vzz_1e21_V_per_m2": 14.0, "asymmetry": 0.15, "Vzz_axis": "at 46° to its shortest bond (to La)", "isotope": "127I", "quadrupole_coupling_size_MHz": 233, "highest_NQR_line_MHz": 69.7}, "I3": {"Vzz_1e21_V_per_m2": 14.0, "asymmetry": 0.31, "Vzz_axis": "at 46° to its shortest bond (to La)", "isotope": "127I", "quadrupole_coupling_size_MHz": 233, "highest_NQR_line_MHz": 68.7}}}, "structure": {"cell": {"a": 18.654, "b": 4.188, "c": 12.061, "beta": 120.65}, "sites": [["La", "4i", 0.0777, 0, 0.4548], ["La", "4i", 0.37, 0, 0.2221], ["N", "4i", 0.069, 0, 0.646], ["I", "4i", 0.1609, 0, 0.014], ["I", "4i", 0.2708, 0, 0.379], ["I", "4i", 0.4518, 0, 0.7718]], "relaxed_in": "r²SCAN+rVV10", "starting_structure": "a calculated one from the Open Quantum Materials Database"}, "ground_state": {"method": "r²SCAN+rVV10", "program": "dft", "energy_above_hull_meV_per_atom": 55, "magnetic_order": "none"}, "notes_on_the_results": {"notes": ["By Löwdin's projections, I1's p orbital along the axis of Vzz holds 1.73 electrons, and the two across it 1.81 each on average; I2's p orbital along the axis of Vzz holds 1.70 electrons, and the two across it 1.78 each on average; I3's p orbital along the axis of Vzz holds 1.70 electrons, and the two across it 1.77 each on average. These counts move charge from anions to cations, so they compare only between sites with like neighbours, and to about 0.03 electron. In our tests an imbalance of under 0.2 electron followed the gradient poorly.", "The remaining notes are on the crystal's structure and ground state.", "The crystal lies 55 meV per atom above another structure of this formula, one built by analogy with a form of Gd₂NBr₃, in space group P-1."]}, "run_times": {"this_property": ["r²SCAN+rVV10 single point with electric field gradients (12 atoms, 108 k-points): 23 s on 16 vCPUs (Intel Xeon).", "r²SCAN+rVV10 single point (12 atoms, 108 k-points): 20 s on 16 vCPUs (Intel Xeon).", "Together these used 11 vCPU-minutes."]}}